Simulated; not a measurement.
{"formula": "CsSnSe3", "space_group": "P-1", "property": "point defect", "of": {"defect": "Cs vacancy"}, "method": {"name": "r²SCAN+rVV10 supercell at one k-point, searched from several starting structures in PBEsol, corrected for its size, and set against HSE06's band edges", "program": "VASP 6.6.1, with our DFT code for the band edges and the permittivity, and pydefect 0.10.1 for the correction"}, "notes": ["Charges from +3 to −1 were calculated, in a supercell of 50 atoms whose images lie 12.0 Å apart. There, at one mean-value k-point, away from Γ, VASP relaxed 13 defect structures with PBEsol, and then, with r²SCAN+rVV10, the best at each charge that the defect held. A relaxation stops, often at its first step in the second functional, once it is predicted to gain under 4 meV more in the first or 8 meV in the second, and that gain is counted. One that runs out of steps may have up to 50 meV left. The size correction (after Kumagai and Oba) uses a static permittivity of 6.0 to 12.9 by axis.", "Only the nearest neighbours are listed, so longer bonds may be left out.", "The remaining notes are on the crystal's structure and ground state.", "The gap in r²SCAN+rVV10 is typically 20 to 30% too narrow, by our tests."], "caution": "Some of these results are doubtful; see the notes after them.", "values": {"stable_charges": null, "transition_levels": null, "formation_energy_with_fermi_level_at_valence_band_top_eV": null, "formation_energy_with_fermi_level_in_mid_gap_eV": null}, "structure": {"cell": {"a": 7.13, "b": 7.112, "c": 8.08, "alpha": 93.55, "beta": 115.83, "gamma": 109.27}, "sites": [["Cs", "2i", 0.231, 0.1892, 0.3693], ["Sn", "2i", 0.2236, 0.5143, 0.9271], ["Se", "2i", 0.1851, 0.6228, 0.6148], ["Se", "2i", 0.228, 0.6986, 0.2115], ["Se", "2i", 0.3358, 0.2091, 0.9476]], "relaxed_in": "r²SCAN+rVV10", "starting_structure": "a calculated one from the Materials Project"}, "ground_state": {"method": "r²SCAN+rVV10", "program": "our DFT code", "energy_above_hull_meV_per_atom": 0, "magnetic_order": "none"}, "notes_on_the_results": {"notes": ["The band edges are HSE06's, by our DFT code, 1.9 eV apart. Aligned by the mean electrostatic potential, HSE06's valence-band top lies 0.33 eV below r²SCAN+rVV10's, and its conduction-band bottom 0.23 eV above r²SCAN+rVV10's, whose gap is 1.33 eV with the supercell's settings. These values leave out spin–orbit coupling, which hardly changes the ground state's gap. Unless it is said below, a deep level stays put while those edges move, so its depth changes by that edge's shift.", "The defect's levels aren't settled, since at a charge of +3 the whole cell rearranged. Started from the same rearrangement, the perfect supercell gains nothing that matters in PBEsol, so the rearrangement is the defect's own, and reaches too far for this cell.", "The study goes on without counting those runs of the defect, so none of the numbers below is settled. That leaves no calculated state at a charge of +3, though one there may be stable. It may lie far lower, so any formation energy below may be far too high, and any charge beyond those that were calculated is a guess. As the Fermi level rises through the gap, the defect's charge goes from +1 to −1. (+1/−1) lies 0.81 eV above the valence-band top and 1.08 eV below the conduction-band bottom. It takes more than one electron at once (negative U), and there the charge 0 lies 0.16 eV higher with its hole self-trapped (and its self-interaction taken out).", "At a charge of +1, one Se atom nearby moves 1.1 Å towards the site, and then has 1 Se at 2.37 Å and 1 Sn at 2.61 Å, while 3 other Se atoms move 0.6 to 0.9 Å, and 4 atoms have between them formed 2 Se–Se bonds of 2.36 Å. At a charge of −1, its 9 nearest Se (at first 3.63 to 4.38 Å away) move about 0.05 Å outwards, its 2 nearest Sn (at first 4.37 Å away) move about 0.05 Å inwards, and its nearest Cs (at first 4.39 Å away) moves about 0.2 Å inwards.", "Formation energy, not settled: 0.90 eV with the Fermi level in mid-gap (0.22 eV at the valence-band top and −0.05 eV at the conduction-band bottom), under the conditions of growth that favour the defect most, with a chemical potential, counted from the element at 0 K, of −2.77 eV for Cs, in equilibrium with elemental Se and solid SnSe₂ from the Materials Project. Under the conditions that favour it least, it costs 0.21 eV more. Where the energy is below zero, the defect would form until it had moved the Fermi level.", "At a charge of 0 the defect can capture an electron from the conduction-band bottom, which frees 1.24 eV. Its luminescence isn't settled, since its levels aren't, so these numbers are only for information. The atoms then move, by 6.0 amu^½ Å in mass-weighted distance, and give 0.45 eV to phonons, so the emission peaks at 0.78 eV. Of that relaxation, 0.12 eV is the correction for the cell's size, mostly for the ions' polarisation beyond it. The motion and its forces are only those within the cell. By the forces that set off that motion, the phonons' mean energy is 19 meV, and so the Huang–Rhys factor is 23. That makes the band 0.22 eV wide at half its height in the cold, and 0.37 eV at 300 K. The two states' parabolas cross 0.34 eV up, which is the classical barrier to capture without light. Any error in HSE06's gap passes into these energies. This capture is at the level (0/−1), 0.66 eV above the valence-band top and 1.24 eV below the conduction-band bottom. That isn't among the levels above, since the state at a charge of 0 misses being stable by 0.16 eV where it comes nearest. In that state the hole traps itself. It is shared by two Se that were already bonded, and hold 42% and 36% of its orbital. Their bond shortens from 2.40 to 2.30 Å. The first Se's bond to Sn, of 2.60 Å, lengthens by 0.11 Å, and its 3 bonds to Cs, of 3.72 to 4.42 Å, change by between −0.11 and +0.44 Å.", "At a charge of +3 at least one starting structure didn't settle, or rearranged the whole cell, and is left out.", "These further numbers aren't settled. A state at a charge of +3 isn't counted, since the whole cell rearranged. If it is counted, then by r²SCAN+rVV10's own states, at +3, +2, +1, 0 and −1, without the trapped one, (+3/+1) lies 0.27 eV above the valence-band top."], "on_the_method": {"known_error": "This sort of defect wasn't checked systematically, but donors' levels deeper than 0.1 eV were 0.4 eV from measured ones on average, and anion vacancies' 0.6 eV; formation energies were 0.5 eV off for Schottky and Frenkel pairs, nearly all in halides, and a like calculation of neutral oxygen vacancies was 0.8 eV off."}}, "run_times": {"this_property": ["Our DFT code, r²SCAN single point, 2 runs (10 atoms): 12 s (36 k-points) and 38 s (144 k-points) on 4 vCPUs (Intel Xeon 6975P-C).", "Our DFT code, r²SCAN single point with band energies, 4 runs (10 atoms): from 12 s (36 k-points, bands at 15 k-points) to 54 s (36 k-points, bands at 146 k-points) on 4 vCPUs (Intel Xeon), summing to 2.1 min.", "Our DFT code, HSE06 single point with band energies (10 atoms, 48 k-points, bands at 1 k-point): 1.9 min on 32 vCPUs (AMD EPYC).", "Our DFT code, r²SCAN DFPT Γ-point phonons, permittivity and Born charges with their ground state (10 atoms, 48 k-points, further k-points of its own for the field's response): 4.0 min on 4 vCPUs (AMD EPYC 9R45).", "pydefect, finite-size charge corrections, 34 runs: 2 to 4 s each on 4 vCPUs, summing to 99 s.", "Its runs, timed or not, include those on the perfect crystal, and any on an element, but not those behind its hull of competing phases."]}}